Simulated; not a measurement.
{"formula": "ScPtSn", "space_group": "P-62m", "property": "plasma frequency and Fermi velocity", "method": {"name": "r²SCAN", "program": "The DFT code and BoltzTraP2 26.3.1", "known_error": "In our tests on 28 metals, its plasma frequencies missed the measured ones by 13% in the median and were mostly too high, most of all in the magnets Fe and FeSn, at 1.7 and 2.6 times the measured."}, "notes": ["BoltzTraP2 interpolated the bands from 273 irreducible k-points. The sums over the Fermi surface are at 300 K, without spin–orbit coupling. The plasma frequency is Drude's, unscreened. All electrons are taken to have one mean free path λ, which isn't calculated. Correlations that make electrons heavier are left out.", "The remaining notes are on the crystal's structure and ground state.", "A real form can lie above another if it is made at high pressure or temperature. DFT can also misrank two forms, as r²SCAN puts rutile above anatase, and hcp Co above bcc."], "caution": "Some of these results are doubtful; see the notes after them.", "values": {"plasma_frequency_eV": 2.96, "rms_fermi_velocity_1e5_m_per_s": 4.56, "resistivity_times_mean_free_path_1e-16_ohm_m2": 27.6, "lowest_plasma_frequency_eV": 0.9, "highest_plasma_frequency_eV": 4.97, "resistivity_times_mean_free_path_along_best_axis_1e-16_ohm_m2": 10.1, "resistivity_times_mean_free_path_along_worst_axis_1e-16_ohm_m2": 198}, "structure": {"cell": {"a": 7.382, "c": 3.723}, "sites": [["Sc", "3f", 0.3954, 0, 0], ["Pt", "1a", 0, 0, 0], ["Pt", "2d", "1/3", "2/3", 0.5], ["Sn", "3g", 0.7296, 0, 0.5]], "relaxed_in": "r²SCAN", "starting_structure": "a calculated one from the Materials Project"}, "ground_state": {"method": "r²SCAN", "program": "dft", "energy_above_hull_meV_per_atom": 36, "magnetic_order": "none"}, "notes_on_the_results": {"notes": ["The plasma frequency is 0.90 eV in the ab plane and 4.97 along c, with a root mean square of 2.96.", "The resistivity times λ is 198 × 10⁻¹⁶ Ω m² in the ab plane and 10.1 along c, with a harmonic mean of 27.6.", "Its free electrons move almost only along one direction. Such a metal often opens a gap by a Peierls distortion, which needs a larger cell or less symmetry than the relaxation allows.", "The remaining notes are on the crystal's structure and ground state.", "The crystal lies 36 meV per atom above another structure of this formula, one from OQMD in space group F-43m."]}, "run_times": {"this_property": ["r²SCAN single point with band energies, 2 runs (9 atoms, 297 k-points): 17 s (bands at 56 k-points) and 26 s (bands at 120 k-points) on 4 vCPUs (AMD EPYC).", "r²SCAN single point with band energies, 3 runs (9 atoms, 297 k-points): from 14 s (bands at 320 k-points) to 31 s (bands at 273 k-points) on 16 vCPUs (AMD EPYC), summing to 59 s.", "BoltzTraP2, band interpolation and Boltzmann transport, 3 runs (9 atoms, 5 bands): from 3 s (56 irreducible k-points) to 4 s (273 irreducible k-points) on 4 vCPUs (Intel Xeon), summing to 10 s.", "Together these used 19 vCPU-minutes."]}}